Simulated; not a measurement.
{"formula": "AgIr(SO4)2", "space_group": "C2/m", "property": "elastic stiffness", "method": {"name": "r²SCAN, from the stresses under small strains with the atoms relaxed, at 0 K", "program": "dft", "known_error": "In our tests of r²SCAN on semiconductors and insulators without moments, the bulk modulus was typically 6% from the measured one (167 crystals), and the shear modulus 4%, mostly too high (57)."}, "notes": ["The values leave out spin–orbit coupling.", "The remaining notes are on the crystal's structure and ground state.", "r²SCAN puts Cu's and Ag's filled d levels too high, so such a compound's gap is typically 0.8 to 1.5 eV too narrow, and can close."], "caution": "Some of these results are doubtful; see the notes after them.", "structure": {"cell": {"a": 7.971, "b": 5.164, "c": 7.334, "beta": 93.21}, "sites": [["Ag", "2a", 0, 0, 0], ["Ir", "2c", 0, 0, 0.5], ["S", "4i", 0.3666, 0, 0.7143], ["O", "4i", 0.2544, 0, 0.5464], ["O", "4i", 0.2884, 0, 0.8865], ["O", "8j", 0.0209, 0.2643, 0.2932]], "relaxed_in": "r²SCAN", "starting_structure": "a calculated one, made by putting other elements into a structure from the Materials Project or the Crystallography Open Database and relaxing it with the learned potential PET-OMat"}, "values": {"bulk_modulus_GPa": null, "shear_modulus_GPa": null, "young_modulus_GPa": null, "poisson_ratio": null, "elastically_stable": null, "elastic_constants_GPa": null, "density_g_per_cm3": 5.42}, "ground_state": {"method": "r²SCAN", "program": "dft", "energy_above_hull_meV_per_atom": 0, "magnetic_order": "none"}, "notes_on_the_results": {"notes": ["A strain of about 1% moves atoms by up to 0.22 Å, too far for the stresses to be taken as linear in it, so there are no reliable elastic constants. The crystal is very soft along that motion, or unstable. Atoms of the site O3, counting that element's sites in the structure's order, move furthest, one of them roughly along [1−1−1], under the strain ε₂ = −1%, ε₄ = +1.5% (x along a and y in the plane of a and b).", "A linear fit to the stresses all the same gives, in GPa, C₁₁ = 93.2, C₁₂ = 46.6, C₁₃ = 26.2, C₂₂ = 146, C₂₃ = 70.7, C₃₃ = 85.8, C₄₄ = 23.8, C₅₅ = 15.2, C₆₆ = 26.3, C₁₅ = −9.6, C₂₅ = −17.6, C₃₅ = −17.6, C₄₆ = 1.0 (atoms relaxed under strains of about 1%, x along a and y in the plane of a and b). Hill's mean of those gives a bulk modulus of 56.4 GPa and a shear modulus of 22.7 GPa. These numbers may be far off, and don't count as results."]}, "run_times": {"this_property": ["r²SCAN relaxation in a fixed cell for the elastic constants, 8 runs (12 atoms, 128 k-points): from 11 s (6 steps) to 33 s (10 steps) on 16 vCPUs (AMD EPYC), summing to 2.7 min."]}}